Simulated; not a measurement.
{"material": "Pm-3m NdHg(110) on Pnma GeSe(001)", "family": "metals on semiconductors and insulators", "design": {"substrate": "GeSe", "film": "NdHg", "fit": 1}, "method": "One abrupt interface between two stoichiometric slabs in vacuum, at 0 K, with the film strained to the substrate. Indices are on the axes of each space group's standard setting. Each crystal was relaxed beforehand in r²SCAN+rVV10 in VASP. The learned potential PET-MAD ranked its faces and endings, and with D3 chose the arrangement, and but for magnetic metals and some other magnets set the film's thinning and inner displacements and each slab's far face, which DFT holds as they are. r²SCAN+rVV10 in our DFT code (PAW, 480 eV, dipole correction) relaxed up to 6 Å on each side of the interface, and the same atoms of each slab alone, for up to three pairs of endings. The values are those of the pair with the highest work of separation less the cost of its two cuts, which is the potential's less what the bare slabs gain in DFT. Band edges are those of the unstrained bulk crystals in HSE06, plus any spin–orbit shift from r²SCAN in VASP, lined up by the atoms' potentials in each slab's middle, and followed to the interface along any field there.", "check_against_measurements": {"summary": "The barriers were compared with published measurements on 249 pairs, whatever face was measured and with a pair's two barriers related by its measured gap, and were 0.45 eV off for electrons and 0.53 for holes (root mean square), with the largest misses on wide gaps. Their differences between two substrates under one metal beat predicting none, though for electrons only narrowly without the gaps of over 5 eV, but those between two metals on one substrate didn't: they were 0.44 eV off against 0.38, though 70% of those measured at 0.2 eV or more had the right sign. The works were compared with those of 62 pairs, mostly from liquid drops on ceramics or glass and then raised by 28% (the median by which the solid metals' calculated surface energies exceed their liquids' measured surface tensions), and were 0.76 J/m² too high on average, most of all on nitrides, SiC and diamond, and their differences were worse than predicting none (1.04 against 0.54 J/m²). The dipole is unchecked. Where two metals' barriers were calculated to differ by 0.65 eV or more, the measured difference was typically a third of that, so a ranking of metals is the calculation's, and may not hold in real contacts. The 25 electron barriers that were calculated at 0.6 eV or less, with 1.5 eV or more for holes, were 0.5 eV too low on average. About a fifth of the library was added after this comparison: most of its magnets, ordered alloys and semimetals, every crystal of over 24 atoms, and those with Pr, Nd or a noble gas. Eleven electron barriers with those metals, seven of them Cr's, were then 0.77 eV off, or 0.43 without Cr on BN, which was 2.2 eV too low. Three more were stopped unfinished.", "properties": {"electron barrier": {"bar": "missed, with an error in a change of substrate of 0.63 eV, against a bar of 0.40 and 1.31 for predicting no change", "least_change_taken_as_resolved": "0.65 eV"}, "hole barrier": {"bar": "missed, with an error in a change of substrate of 0.80 eV, against a bar of 0.40 and 1.71 for predicting no change", "least_change_taken_as_resolved": "0.8 eV"}}, "failed": {"a barrier's change between two metals on one substrate": "an error of 0.44 eV, against a bar of 0.40 and 0.38 for predicting no change", "work of separation": "an error in a change of 1.04 J/m², against a bar of 0.45 and 0.54 for predicting no change"}}, "known_limit": "Against measurements of liquid metals on crystals with a gap, this method's works of separation did worse than predicting no change. They are those of ideal, clean faces, and can be many times the measured ones, above all on diamond, SiC and nitrides.", "warnings": ["The 4f electrons of Nd are held in the core, as for a trivalent atom, by pslibrary's PAW files with an added f projector that was set by agreement with VASP.", "Nothing tests how far the two crystals would react in time, or whether this interface could be grown. Other faces, endings or oxygen contents can give very different values."], "caution": "Some of these results are doubtful; see the notes after them.", "substrate": {"formula": "GeSe", "space_group": "Pnma", "lattice_lengths_A": [10.904, 3.785, 4.571], "face": "(001)", "cells_in_the_ending": 1, "outer_planes_before_relaxing": "Ge, Se₂ at 1.8 Å, Ge at 2.3 Å", "on_the_relaxed_bare_face": "each element's outermost atom lies at a depth of 0.0 Å for Ge and 1.2 Å for Se", "hse06_gap_eV": 1.33, "r2scan_rvv10_gap_without_spin_orbit_coupling_eV": 1.04, "spin_orbit_coupling_included": true, "bare_ionisation_energy_eV": 4.86, "bare_electron_affinity_eV": 3.53}, "film": {"formula": "NdHg", "space_group": "Pm-3m", "lattice_lengths_A": [3.8, 3.8, 3.8], "face": "(110)", "cells_in_the_ending": 1, "outer_planes_before_relaxing": "NdHg, NdHg at 2.7 Å", "on_the_relaxed_bare_face": "each element's outermost atom lies at a depth of 0.0 Å for Hg and 0.0 Å for Nd", "note": "The lattice lengths are the unstrained crystal's, and the bare levels the strained film's.", "bare_work_function_eV": 3.49}, "fit": "2 cells of NdHg(110) on 1 of GeSe(001), with [001] along [010], in 41.3 Å² and 60 atoms; the film is strained by +1.5% and −0.4% in the plane and −0.1% along its normal", "values": {"electron_barrier_eV": 0.52, "hole_barrier_eV": 0.82, "work_of_separation_J_per_m2": 1.28, "shortest_distance_across_A": 2.55, "interface_dipole_eV": -0.56}, "standard_errors": {}, "definitions": {"electron_barrier_eV": "The substrate's conduction edge less the Fermi level.", "hole_barrier_eV": "The Fermi level less the substrate's valence edge.", "work_of_separation_J_per_m2": "The energy to part the interface into two relaxed slabs, with the film still strained.", "shortest_distance_across_A": "The shortest distance between an atom of the substrate and one of the film.", "interface_dipole_eV": "How far joining raises the film's levels against the substrate's, from where a common vacuum level puts them."}, "search": ["the learned potential PET-MAD, with D3's dispersion, relaxed 32 placings, and has a work of separation of 1.35 J/m² for this one", "GeSe ends, before relaxing and in one cell of its face, in Ge, Se₂ at 1.8 Å, Ge at 2.3 Å", "NdHg ends, before relaxing and in one cell of its face, in NdHg, NdHg at 2.7 Å", "the potential has no spin, and was given La in place of Nd"], "other_endings": [], "bonding": "shortest distance across 2.55 Å (Hg–Ge, the film's atom first); contacts within 1.17 times their covalent radii and 0.7 Å of both atoms' shortest: Hg–Ge 2.4 per nm² at 2.55 Å, Nd–Se 7.3 per nm² at 3.02–3.07 Å, Nd–Ge 9.7 per nm² at 3.19–3.59 Å", "structure": {"cell_A": [[3.785, 0.0, 0.0], [0.0, 10.904, 0.0], [0.0, 0.0, 50.4]], "symbols": "Ge Se Se Ge Ge Se Se Ge Ge Se Se Ge Ge Se Se Ge Ge Se Se Ge Ge Se Se Ge Ge Se Se Ge Ge Se Se Ge Ge Se Se Ge Ge Se Se Ge Nd Hg Nd Hg Nd Hg Nd Hg Nd Hg Nd Hg Nd Hg Nd Hg Nd Hg Nd Hg", "substrate_atoms": 40, "positions_from_the_learned_potential_A": [[2.84, 0.51, 7.19], [0.95, 1.53, 8.56], [2.84, 9.2, 8.48], [0.94, 4.1, 9.02], [0.94, 9.58, 10.16], [2.84, 3.81, 10.69], [0.95, 7.09, 10.77], [2.84, 1.29, 11.34], [2.84, 6.82, 12.47], [0.95, 1.61, 13.03], [2.84, 9.29, 13.13], [0.95, 4.11, 13.61], [0.95, 9.56, 14.83], [2.84, 3.84, 15.31], [0.95, 7.06, 15.42], [2.84, 1.34, 15.9], [2.84, 6.8, 17.12], [0.95, 1.61, 17.6], [2.84, 9.29, 17.7], [0.95, 4.11, 18.18], [0.95, 9.56, 19.4], [2.84, 3.84, 19.88], [0.95, 7.06, 19.99], [2.84, 1.34, 20.47], [2.84, 6.8, 21.69], [0.95, 1.61, 22.17], [2.84, 9.29, 22.27], [0.95, 4.11, 22.75], [0.95, 9.56, 23.97], [2.84, 3.84, 24.45], [0.96, 7.07, 24.58], [2.84, 1.31, 24.94], [2.85, 6.84, 26.25], [0.95, 1.56, 26.72], [2.84, 9.4, 26.77], [0.95, 4.07, 27.65], [0.95, 10.27, 28.22], [2.84, 3.44, 29.32], [0.96, 6.76, 28.83], [2.85, 7.78, 30.09], [0.95, 4.55, 43.21], [2.84, 1.82, 43.04], [0.96, 1.84, 40.29], [2.85, 4.57, 40.51], [0.96, 4.57, 37.56], [2.85, 1.84, 37.56], [0.96, 1.82, 34.69], [2.85, 4.46, 34.25], [0.95, 4.92, 31.29], [2.85, 1.79, 32.07], [0.95, 10.0, 43.21], [2.84, 7.28, 43.04], [0.96, 7.29, 40.29], [2.85, 10.02, 40.51], [0.96, 10.02, 37.56], [2.85, 7.29, 37.56], [0.96, 7.1, 35.05], [2.86, 9.9, 34.6], [0.95, 9.93, 31.62], [2.84, 7.24, 32.65]], "relaxed_positions_A": [[2.84, 0.51, 7.19], [0.95, 1.53, 8.56], [2.84, 9.2, 8.48], [0.94, 4.1, 9.02], [0.94, 9.58, 10.16], [2.84, 3.81, 10.69], [0.95, 7.09, 10.77], [2.84, 1.29, 11.34], [2.84, 6.82, 12.47], [0.95, 1.61, 13.03], [2.84, 9.29, 13.13], [0.95, 4.11, 13.61], [0.95, 9.56, 14.83], [2.84, 3.84, 15.31], [0.95, 7.06, 15.42], [2.84, 1.34, 15.9], [2.84, 6.8, 17.12], [0.95, 1.61, 17.6], [2.84, 9.29, 17.7], [0.95, 4.11, 18.18], [0.95, 9.56, 19.4], [2.84, 3.84, 19.88], [0.95, 7.06, 19.99], [2.84, 1.34, 20.47], [2.84, 6.8, 21.69], [0.95, 1.61, 22.17], [2.84, 9.29, 22.27], [0.95, 4.11, 22.75], [0.95, 9.56, 23.97], [2.84, 3.84, 24.45], [0.94, 7.07, 24.55], [2.84, 1.31, 25.0], [2.84, 6.83, 26.26], [0.95, 1.61, 26.73], [2.84, 9.43, 26.75], [0.94, 4.3, 27.66], [0.95, 10.31, 28.21], [2.84, 3.52, 29.26], [0.95, 6.81, 28.77], [2.84, 8.13, 29.94], [0.94, 4.59, 42.75], [2.84, 1.86, 42.58], [0.95, 1.88, 39.84], [2.85, 4.61, 40.05], [0.95, 4.61, 37.11], [2.84, 1.88, 37.11], [0.95, 1.89, 34.36], [2.84, 4.5, 33.92], [0.95, 5.0, 31.18], [2.84, 1.94, 31.82], [0.94, 10.04, 42.75], [2.84, 7.32, 42.58], [0.95, 7.33, 39.84], [2.85, 10.06, 40.05], [0.95, 10.06, 37.11], [2.84, 7.33, 37.11], [0.95, 7.16, 34.69], [2.84, 9.92, 34.32], [0.95, 10.13, 31.54], [2.84, 7.31, 32.35]], "largest_force_eV_per_A": 0.076}, "notes_on_the_results": {"warnings": ["The joined cell has rearranged, moving an atom of Ge in GeSe by 1.6 Å, and another search could end elsewhere.", "The calculated cell of GeSe differs in shape from its measured one by over 5%, so the fit and the strains may not be the real crystal's."]}, "run_times": ["structure search with the learned potential PET-MAD and D3 (60 atoms): 134 s on 16 vCPUs (AMD EPYC).", "r²SCAN+rVV10 potentials and edges of a bulk crystal in our DFT code (8 atoms): 7 s on 16 vCPUs (AMD EPYC).", "HSE06 band edges of a bulk crystal in our DFT code (8 atoms): 10 s on 16 vCPUs (AMD EPYC).", "r²SCAN+rVV10 relaxation of a slab in our DFT code, 3 runs (20 to 60 atoms): 65 to 328 s each on 16 vCPUs (Intel Xeon).", "r²SCAN+rVV10 single point of a slab in our DFT code, 3 runs (20 to 60 atoms): 25 to 257 s each on 16 vCPUs (AMD EPYC, Intel Xeon)."]}